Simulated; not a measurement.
{"formula": "MgCoAl4", "space_group": "Pmma", "property": "electric field gradients and quadrupole couplings", "method": {"name": "r²SCAN", "program": "dft", "known_error": "In our tests on 74 crystals, 83 quadrupole couplings of various elements lay typically 10% from the measured ones, and within 25% four times in five, though small ones can be far off."}, "notes": ["The gradients are for atoms at rest. Vzz is the tensor's principal value of largest size. A coupling is the size of eQVzz/h, for the isotope's tabulated quadrupole moment Q (Stone, IAEA, INDC(NDS)-0833, 2021). A site's number counts its element's sites in the structure's order.", "The remaining notes are on the crystal's structure and ground state.", "r²SCAN puts the magnetic metals Cr, Fe and Co too low in energy beside many of their compounds, so one that has been made can seem unstable, most of all where that element is among its competing phases."], "caution": "Some of these results are doubtful; see the notes after them.", "structure": {"cell": {"a": 7.798, "b": 3.808, "c": 6.478}, "sites": [["Mg", "2e", 0.25, 0, 0.4059], ["Co", "2e", 0.25, 0, 0.807], ["Al", "2a", 0, 0, 0], ["Al", "2f", 0.25, 0.5, 0.0545], ["Al", "4j", 0.0685, 0.5, 0.6935]], "relaxed_in": "r²SCAN", "starting_structure": "a calculated one from the Alexandria database"}, "values": {"sites": {"Mg": {"Vzz_1e21_V_per_m2": -1.53, "asymmetry": 0.61, "isotope": "25Mg", "quadrupole_coupling_size_MHz": 7.34, "highest_NQR_line_MHz": 2.07}, "Co": {"Vzz_1e21_V_per_m2": 1.95, "asymmetry": 0.93, "isotope": "59Co", "quadrupole_coupling_size_MHz": 19.8, "highest_NQR_line_MHz": 3.86}, "Al1": {"Vzz_1e21_V_per_m2": -5.09, "asymmetry": 0.44, "Vzz_axis": "towards a neighbouring Co", "isotope": "27Al", "quadrupole_coupling_size_MHz": 18.1, "highest_NQR_line_MHz": 5.23}, "Al2": {"Vzz_1e21_V_per_m2": -1.1, "asymmetry": 0.98, "isotope": "27Al", "quadrupole_coupling_size_MHz": 3.88, "highest_NQR_line_MHz": 1.03}, "Al3": {"Vzz_1e21_V_per_m2": 1.58, "asymmetry": 0.13, "Vzz_axis": "at 80° to its shortest bond (to Co)", "isotope": "27Al", "quadrupole_coupling_size_MHz": 5.61, "highest_NQR_line_MHz": 1.68}}}, "ground_state": {"method": "r²SCAN", "program": "dft", "energy_above_hull_meV_per_atom": 23, "magnetic_order": "none"}, "notes_on_the_results": {"notes": ["By Löwdin's projections, Al1's p orbital along the axis of Vzz holds 0.88 electrons, and the two across it 0.70 each on average; Al2's p orbital along the axis of Vzz holds 0.83 electrons, and the two across it 0.79 each on average; Al3's p orbital along the axis of Vzz holds 0.79 electrons, and the two across it 0.84 each on average. These counts move charge from anions to cations, so they compare only between sites with like neighbours, and to about 0.03 electron. In our tests an imbalance of under 0.2 electron followed the gradient poorly.", "At Mg and Co, a coarser mesh of k-points may change the gradient by up to a quarter, or by 0.04 × 10²¹ V/m² where it is small.", "Where the asymmetry is near 1, Vzz's sign and axis say little."]}, "run_times": {"this_property": ["r²SCAN single point with electric field gradients, 2 runs (12 atoms): 10 s (480 k-points) and 11 s (980 k-points) on 16 vCPUs (AMD EPYC).", "r²SCAN single point (12 atoms, 480 k-points): 12 s on 16 vCPUs (AMD EPYC).", "Together these used 8.8 vCPU-minutes."]}}